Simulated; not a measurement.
{"formula": "Ca2Sc2Bi2S", "space_group": "I4/mmm", "property": "plasma frequency and Fermi velocity", "method": {"name": "r²SCAN+rVV10", "program": "The DFT code and BoltzTraP2 26.3.1", "known_error": "In our tests on 28 metals, its plasma frequencies missed the measured ones by 13% in the median and were mostly too high, most of all in the magnets Fe and FeSn, at 1.7 and 2.6 times the measured."}, "notes": ["BoltzTraP2 interpolated the bands from 264 irreducible k-points. The sums over the Fermi surface are at 300 K, without spin–orbit coupling. The plasma frequency is Drude's, unscreened. All electrons are taken to have one mean free path λ, which isn't calculated. Correlations that make electrons heavier are left out.", "These are the figures of the magnetic order that is given, and can change much with that order."], "caution": "The crystal's structure or ground state is in some doubt; see the notes after the results.", "structure": {"cell": {"a": 4.837, "c": 16.301}, "sites": [["Ca", "4e", 0, 0, 0.1708], ["Sc", "4c", 0, 0.5, 0], ["Bi", "4e", 0, 0, 0.3684], ["S", "2a", 0, 0, 0]], "relaxed_in": "r²SCAN+rVV10", "starting_structure": "a calculated one from the Alexandria database"}, "values": {"plasma_frequency_eV": 2.38, "rms_fermi_velocity_1e5_m_per_s": 2.86, "resistivity_times_mean_free_path_1e-16_ohm_m2": 27.2, "lowest_plasma_frequency_eV": 1.21, "highest_plasma_frequency_eV": 2.79, "resistivity_times_mean_free_path_along_best_axis_1e-16_ohm_m2": 20.3, "resistivity_times_mean_free_path_along_worst_axis_1e-16_ohm_m2": 87.6, "spin_polarisation_of_current_percent": 29}, "ground_state": {"method": "r²SCAN+rVV10", "program": "dft", "energy_above_hull_meV_per_atom": 90, "magnetic_order": "ferromagnetic", "kind_of_order_is_decided_in_this_method": false}, "notes_on_the_results": {"notes": ["The plasma frequency is 2.79 eV in the ab plane and 1.21 along c, with a root mean square of 2.38.", "The resistivity times λ is 20.3 × 10⁻¹⁶ Ω m² in the ab plane and 87.6 along c, with a harmonic mean of 27.2.", "The mean plasma frequency is 1.91 eV for the majority spin and 1.42 eV for the minority spin, which add in squares. In these sums the two spins have 0.47 and 0.25 states per eV and atom, with root-mean-square velocities of 2.85 and 2.89 × 10⁵ m/s. With one relaxation time, the current's spin polarisation is 29%, in favour of the majority spin.", "The remaining notes are on the crystal's structure and ground state.", "The magnetic order is undecided, since the lowest states are too close to rank with confidence. DFT often gives a metal weak moments that the real one lacks, so this one's may not be real."]}, "run_times": {"this_property": ["r²SCAN+rVV10 single point with band energies, 5 runs (7 atoms, 512 k-points, spin-polarised): from 13 s (bands at 46 k-points) to 31 s (bands at 320 k-points) on 16 vCPUs (AMD EPYC), summing to 1.8 min.", "BoltzTraP2, band interpolation and Boltzmann transport, 3 runs (7 atoms, 13 bands): from 4 s (46 irreducible k-points) to 6 s (264 irreducible k-points) on 4 vCPUs (AMD EPYC), summing to 15 s.", "Together these used 30 vCPU-minutes."]}}